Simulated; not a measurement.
{"formula": "Mg(OH)2", "space_group": "P-3m1", "property": "the electronic and static permittivities, Born charges and optical vibrations at Γ", "method": {"name": "the dielectric response, starting from the crystal as relaxed in r²SCAN+D3", "program": "our DFT code", "run_in": "r²SCAN+D3", "as_run": ["Our DFT code calculated the response to a field and the vibrations at Γ by perturbation theory in r²SCAN+D3, for the relaxed crystal."], "by_quantity": ["birefringence: r²SCAN+D3, of the electrons alone, at long wavelengths; in size", "refractive index: r²SCAN+D3, of the electrons alone, at long wavelengths"], "in_general": "Perturbation theory gives the electronic permittivity and, except in most magnets, the Born charges. Where it can't take the ground state's functional, another stands in. Harmonic vibrations give the ions' part. Against measurements, r²SCAN's electronic permittivity was typically 5% off (HSE06's 2%), at worst 31% high or 66% low, and the top frequency 3%. Across 120 crystals, r²SCAN's static permittivity was typically 4% off below 20, and 21% above. Our DFT code gives the electrons' response and force constants. A repeat uses VASP. Our own scripts take slopes where runs give only forces or Berry phases, impose symmetry and sum rules, find the modes, and apply Gonze and Lee's formulas."}, "notes": ["Our DFT code calculated the response to a field and the vibrations at Γ by perturbation theory in r²SCAN+D3, for the relaxed crystal."], "structure": {"cell": {"a": 3.13, "c": 4.603}, "sites": [["Mg", "1a", 0, 0, 0], ["O", "2d", "1/3", "2/3", 0.2253], ["H", "2d", "1/3", "2/3", 0.4338]], "relaxed_in": "r²SCAN+D3", "starting_structure": "a measured one from the Crystallography Open Database"}, "values": {"electronic_permittivity": 2.53, "static_permittivity": 7.4, "refractive_index": 1.59, "birefringence": 0.004, "lowest_optical_vibration_at_Γ_in_cm⁻¹": 294, "highest_vibration_at_Γ_without_the_longitudinal_shift_in_cm⁻¹": 3839, "highest_vibration_at_Γ_with_the_longitudinal_shift_in_cm⁻¹": 3860}, "notes_on_the_results": {"notes": ["Electronic permittivity ε∞, with the ions held: 2.52 in the plane of a and b and 2.54 along c, with a mean of 2.53. Well below the gap and above the vibrations, the mean gives a refractive index of 1.590, and the birefringence is 0.004, with the higher index for a field along c.", "Born charges in e, as means over directions: Mg +2.03, O −1.42, H +0.41.", "Static permittivity, with the ions free and the cell held: 9.02 in the plane of a and b and 4.05 along c, with a mean of 7.36. Of the 4.84 that the ions add to the mean, 2.81 comes from the vibration at 410 cm⁻¹ (kinetic energy 93% H), 1.52 from that at 383 cm⁻¹ (58% Mg and 38% O) and 0.50 from that at 492 cm⁻¹ (58% Mg and 40% O). The polar vibrations' mean frequency, weighted by what each adds and taken over inverse squares, is 408 cm⁻¹.", "Optical vibrations at Γ, without the longitudinal shift, in cm⁻¹: 294 (×2), 383* (×2), 410* (×2), 470, 492*, 865 (×2), 3792, 3839*. Those marked * are infrared-active. The lowest one's kinetic energy is 99% O, and the highest one's 94% H. With the field that a long polar wave brings, the highest frequency in any direction is 3860 cm⁻¹."]}, "run_times": {"this_calculation": ["Our DFT code, r²SCAN+D3 DFPT Γ-point phonons, permittivity and Born charges with their ground state (5 atoms, 288 k-points): 26 s on 4 vCPUs (Intel Xeon)."]}}